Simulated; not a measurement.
{"series": "dissociative adsorption, as the site changes (reaction: SiCl₄(g) → SiCl₃* + Cl*; crystal: Si; face: (001)-2×1; cover of the other sites: H)", "what_changes": "the site", "about": "These values are gathered from the members' own records, and the series may have further members that aren't given here. A pair of members is compared in the methods that have both. The methods disagree on it if two put it in opposite orders, each by more than any stated margin, and it's otherwise too close to tell if one is within that margin. Signs are counted likewise. A percentage is null where the mean size is within the margin. Agreement between methods doesn't show that they're right.", "quantities": [{"quantity": "the barrier from the lowest earlier minimum on the surface to the saddle, in eV", "methods_and_checks": [{"for": ["at neighbouring atoms of two dimers in one row (bare Si and bare Si)"], "about": "Plane-wave PAW DFT on slabs in the DFT code, with no zero-point terms. A learned potential proposed the structures, r²SCAN+rVV10 converged them, and any other method is a single point on those. This sort of step missed our check against measurements. Against 3 measured activation energies of hydrides' and HCl's sticking on Si(001) and Ge(001), with zero-point terms added and the lowest of our mechanisms for each, r²SCAN+rVV10 was off by 0.33 eV on average (98% of their mean size), and too low in each. On the same structures the error was 0.26 eV (77%) in HSE06-D3(BJ), 0.21 eV (62%) in rev-vdW-DF2, 0.19 eV (57%) in RPBE. An apparent activation energy of sticking is only a rough measure of the saddle's energy from the gas. RPBE has no dispersion term, so can put a state that dispersion binds, as it does a large adsorbed molecule, far too high. The methods' agreement is therefore also counted without it."}, {"for": ["at the two atoms of one dimer (bare Si and bare Si)"], "about": "Plane-wave PAW DFT on slabs in the DFT code, with no zero-point terms. A learned potential proposed the structures, r²SCAN+rVV10 converged them, and any other method is a single point on those. This sort of step missed our check against measurements. Against 3 measured activation energies of hydrides' and HCl's sticking on Si(001) and Ge(001), with zero-point terms added and the lowest of our mechanisms for each, r²SCAN+rVV10 was off by 0.33 eV on average (98% of their mean size), and too low in each. On the same structures the error was 0.26 eV (77%) in HSE06-D3(BJ), 0.21 eV (62%) in rev-vdW-DF2, 0.19 eV (57%) in RPBE. An apparent activation energy of sticking is only a rough measure of the saddle's energy from the gas. RPBE has no dispersion term, so can put a state that dispersion binds, as it does a large adsorbed molecule, far too high. The methods' agreement is therefore also counted without it. A value “on a cluster” is a hybrid's on the slab, corrected to the named method on a cluster that is cut from it, and so isn't independent of that hybrid's."}], "members": [{"member": "at neighbouring atoms of two dimers in one row (bare Si and bare Si)", "r²SCAN+rVV10": 0.46, "HSE06-D3(BJ)": 0.49, "rev-vdW-DF2": 0.25, "RPBE": 0.54}, {"member": "at the two atoms of one dimer (bare Si and bare Si)", "r²SCAN+rVV10": 0.34, "HSE06-D3(BJ)": 0.3, "rev-vdW-DF2": 0.31, "RPBE": 0.47, "ωB97M-V on a cluster": 0.37}], "agreement": {"margin": 0.03, "all methods but RPBE and ωB97M-V on a cluster": {"on_each_member's_sign": {"agree": 2, "disagree": 0}, "on_each_pair's_order": {"agree": 0, "disagree": 1}}, "all methods": {"on_each_member's_sign": {"agree": 2, "disagree": 0}, "on_each_pair's_order": {"agree": 0, "disagree": 1}}, "HSE06-D3(BJ) against r²SCAN+rVV10": {"on_each_member's_sign": {"agree": 2, "disagree": 0}, "on_each_pair's_order": {"agree": 1, "disagree": 0}, "mean_difference": -0.005, "mean_absolute_difference_as_percent_of_the_mean_size": 8.8, "mean_absolute_difference_in_changes_between_members_as_percent_of_their_mean_size": 58.3}, "rev-vdW-DF2 against r²SCAN+rVV10": {"on_each_member's_sign": {"agree": 2, "disagree": 0}, "on_each_pair's_order": {"agree": 0, "disagree": 1}, "mean_difference": -0.12, "mean_absolute_difference_as_percent_of_the_mean_size": 30.0, "mean_absolute_difference_in_changes_between_members_as_percent_of_their_mean_size": 150.0}, "RPBE against r²SCAN+rVV10": {"on_each_member's_sign": {"agree": 2, "disagree": 0}, "on_each_pair's_order": {"agree": 1, "disagree": 0}, "mean_difference": 0.105, "mean_absolute_difference_as_percent_of_the_mean_size": 26.2, "mean_absolute_difference_in_changes_between_members_as_percent_of_their_mean_size": 41.7}}}, {"quantity": "the largest rise on the whole way from the reactants to the products, any desorption included, in eV", "methods_and_checks": [{"for": ["at neighbouring atoms of two dimers in one row (bare Si and bare Si)"], "about": "Plane-wave PAW DFT on slabs in the DFT code, with no zero-point terms. A learned potential proposed the structures, r²SCAN+rVV10 converged them, and any other method is a single point on those. This sort of step missed our check against measurements. Against 3 measured activation energies of hydrides' and HCl's sticking on Si(001) and Ge(001), with zero-point terms added and the lowest of our mechanisms for each, r²SCAN+rVV10 was off by 0.33 eV on average (98% of their mean size), and too low in each. On the same structures the error was 0.26 eV (77%) in HSE06-D3(BJ), 0.21 eV (62%) in rev-vdW-DF2, 0.19 eV (57%) in RPBE. An apparent activation energy of sticking is only a rough measure of the saddle's energy from the gas. RPBE has no dispersion term, so can put a state that dispersion binds, as it does a large adsorbed molecule, far too high. The methods' agreement is therefore also counted without it."}, {"for": ["at the two atoms of one dimer (bare Si and bare Si)"], "about": "Plane-wave PAW DFT on slabs in the DFT code, with no zero-point terms. A learned potential proposed the structures, r²SCAN+rVV10 converged them, and any other method is a single point on those. This sort of step missed our check against measurements. Against 3 measured activation energies of hydrides' and HCl's sticking on Si(001) and Ge(001), with zero-point terms added and the lowest of our mechanisms for each, r²SCAN+rVV10 was off by 0.33 eV on average (98% of their mean size), and too low in each. On the same structures the error was 0.26 eV (77%) in HSE06-D3(BJ), 0.21 eV (62%) in rev-vdW-DF2, 0.19 eV (57%) in RPBE. An apparent activation energy of sticking is only a rough measure of the saddle's energy from the gas. RPBE has no dispersion term, so can put a state that dispersion binds, as it does a large adsorbed molecule, far too high. The methods' agreement is therefore also counted without it. A value “on a cluster” is a hybrid's on the slab, corrected to the named method on a cluster that is cut from it, and so isn't independent of that hybrid's."}], "members": [{"member": "at neighbouring atoms of two dimers in one row (bare Si and bare Si)", "r²SCAN+rVV10": 0.46, "HSE06-D3(BJ)": 0.49, "rev-vdW-DF2": 0.25, "RPBE": 0.81}, {"member": "at the two atoms of one dimer (bare Si and bare Si)", "r²SCAN+rVV10": 0.34, "HSE06-D3(BJ)": 0.3, "rev-vdW-DF2": 0.31, "RPBE": 0.67, "ωB97M-V on a cluster": 0.37}], "agreement": {"margin": 0.03, "all methods but RPBE and ωB97M-V on a cluster": {"on_each_member's_sign": {"agree": 2, "disagree": 0}, "on_each_pair's_order": {"agree": 0, "disagree": 1}}, "all methods": {"on_each_member's_sign": {"agree": 2, "disagree": 0}, "on_each_pair's_order": {"agree": 0, "disagree": 1}}, "HSE06-D3(BJ) against r²SCAN+rVV10": {"on_each_member's_sign": {"agree": 2, "disagree": 0}, "on_each_pair's_order": {"agree": 1, "disagree": 0}, "mean_difference": -0.005, "mean_absolute_difference_as_percent_of_the_mean_size": 8.8, "mean_absolute_difference_in_changes_between_members_as_percent_of_their_mean_size": 58.3}, "rev-vdW-DF2 against r²SCAN+rVV10": {"on_each_member's_sign": {"agree": 2, "disagree": 0}, "on_each_pair's_order": {"agree": 0, "disagree": 1}, "mean_difference": -0.12, "mean_absolute_difference_as_percent_of_the_mean_size": 30.0, "mean_absolute_difference_in_changes_between_members_as_percent_of_their_mean_size": 150.0}, "RPBE against r²SCAN+rVV10": {"on_each_member's_sign": {"agree": 2, "disagree": 0}, "on_each_pair's_order": {"agree": 1, "disagree": 0}, "mean_difference": 0.34, "mean_absolute_difference_as_percent_of_the_mean_size": 85.0, "mean_absolute_difference_in_changes_between_members_as_percent_of_their_mean_size": 16.7}}}, {"quantity": "the saddle's energy from the gas, in eV", "methods_and_checks": [{"for": ["at neighbouring atoms of two dimers in one row (bare Si and bare Si)"], "about": "Plane-wave PAW DFT on slabs in the DFT code, with no zero-point terms. A learned potential proposed the structures, r²SCAN+rVV10 converged them, and any other method is a single point on those. This sort of step missed our check against measurements. Against 3 measured activation energies of hydrides' and HCl's sticking on Si(001) and Ge(001), with zero-point terms added and the lowest of our mechanisms for each, r²SCAN+rVV10 was off by 0.33 eV on average (98% of their mean size), and too low in each. On the same structures the error was 0.26 eV (77%) in HSE06-D3(BJ), 0.21 eV (62%) in rev-vdW-DF2, 0.19 eV (57%) in RPBE. An apparent activation energy of sticking is only a rough measure of the saddle's energy from the gas. RPBE has no dispersion term, so can put a state that dispersion binds, as it does a large adsorbed molecule, far too high. The methods' agreement is therefore also counted without it."}, {"for": ["at the two atoms of one dimer (bare Si and bare Si)"], "about": "Plane-wave PAW DFT on slabs in the DFT code, with no zero-point terms. A learned potential proposed the structures, r²SCAN+rVV10 converged them, and any other method is a single point on those. This sort of step missed our check against measurements. Against 3 measured activation energies of hydrides' and HCl's sticking on Si(001) and Ge(001), with zero-point terms added and the lowest of our mechanisms for each, r²SCAN+rVV10 was off by 0.33 eV on average (98% of their mean size), and too low in each. On the same structures the error was 0.26 eV (77%) in HSE06-D3(BJ), 0.21 eV (62%) in rev-vdW-DF2, 0.19 eV (57%) in RPBE. An apparent activation energy of sticking is only a rough measure of the saddle's energy from the gas. RPBE has no dispersion term, so can put a state that dispersion binds, as it does a large adsorbed molecule, far too high. The methods' agreement is therefore also counted without it. A value “on a cluster” is a hybrid's on the slab, corrected to the named method on a cluster that is cut from it, and so isn't independent of that hybrid's."}], "members": [{"member": "at neighbouring atoms of two dimers in one row (bare Si and bare Si)", "r²SCAN+rVV10": 0.09, "HSE06-D3(BJ)": -0.07, "rev-vdW-DF2": -0.14, "RPBE": 0.81}, {"member": "at the two atoms of one dimer (bare Si and bare Si)", "r²SCAN+rVV10": -0.03, "HSE06-D3(BJ)": -0.25, "rev-vdW-DF2": -0.07, "RPBE": 0.67, "ωB97M-V on a cluster": -0.15}], "agreement": {"margin": 0.03, "all methods but RPBE and ωB97M-V on a cluster": {"on_each_member's_sign": {"agree": 0, "disagree": 1, "too_close_to_tell": 1}, "on_each_pair's_order": {"agree": 0, "disagree": 1}}, "all methods": {"on_each_member's_sign": {"agree": 0, "disagree": 2}, "on_each_pair's_order": {"agree": 0, "disagree": 1}}, "HSE06-D3(BJ) against r²SCAN+rVV10": {"on_each_member's_sign": {"agree": 0, "disagree": 1, "too_close_to_tell": 1}, "on_each_pair's_order": {"agree": 1, "disagree": 0}, "mean_difference": -0.19, "mean_absolute_difference_as_percent_of_the_mean_size": 316.7, "mean_absolute_difference_in_changes_between_members_as_percent_of_their_mean_size": 50.0}, "rev-vdW-DF2 against r²SCAN+rVV10": {"on_each_member's_sign": {"agree": 0, "disagree": 1, "too_close_to_tell": 1}, "on_each_pair's_order": {"agree": 0, "disagree": 1}, "mean_difference": -0.135, "mean_absolute_difference_as_percent_of_the_mean_size": 225.0, "mean_absolute_difference_in_changes_between_members_as_percent_of_their_mean_size": 158.3}, "RPBE against r²SCAN+rVV10": {"on_each_member's_sign": {"agree": 1, "disagree": 0, "too_close_to_tell": 1}, "on_each_pair's_order": {"agree": 1, "disagree": 0}, "mean_difference": 0.71, "mean_absolute_difference_as_percent_of_the_mean_size": 1183.3, "mean_absolute_difference_in_changes_between_members_as_percent_of_their_mean_size": 16.7}}}, {"quantity": "the adsorption energy, in eV", "methods_and_checks": [{"for": ["at neighbouring atoms of two dimers in one row (bare Si and bare Si)"], "about": "Plane-wave PAW DFT on slabs in the DFT code, with no zero-point terms. A learned potential proposed the structures, r²SCAN+rVV10 converged them, and any other method is a single point on those. This sort of step missed our check against measurements. Against 3 measured activation energies of hydrides' and HCl's sticking on Si(001) and Ge(001), with zero-point terms added and the lowest of our mechanisms for each, r²SCAN+rVV10 was off by 0.33 eV on average (98% of their mean size), and too low in each. On the same structures the error was 0.26 eV (77%) in HSE06-D3(BJ), 0.21 eV (62%) in rev-vdW-DF2, 0.19 eV (57%) in RPBE. An apparent activation energy of sticking is only a rough measure of the saddle's energy from the gas. RPBE has no dispersion term, so can put a state that dispersion binds, as it does a large adsorbed molecule, far too high. The methods' agreement is therefore also counted without it."}, {"for": ["at the two atoms of one dimer (bare Si and bare Si)"], "about": "Plane-wave PAW DFT on slabs in the DFT code, with no zero-point terms. A learned potential proposed the structures, r²SCAN+rVV10 converged them, and any other method is a single point on those. This sort of step missed our check against measurements. Against 3 measured activation energies of hydrides' and HCl's sticking on Si(001) and Ge(001), with zero-point terms added and the lowest of our mechanisms for each, r²SCAN+rVV10 was off by 0.33 eV on average (98% of their mean size), and too low in each. On the same structures the error was 0.26 eV (77%) in HSE06-D3(BJ), 0.21 eV (62%) in rev-vdW-DF2, 0.19 eV (57%) in RPBE. An apparent activation energy of sticking is only a rough measure of the saddle's energy from the gas. RPBE has no dispersion term, so can put a state that dispersion binds, as it does a large adsorbed molecule, far too high. The methods' agreement is therefore also counted without it. A value “on a cluster” is a hybrid's on the slab, corrected to the named method on a cluster that is cut from it, and so isn't independent of that hybrid's."}], "members": [{"member": "at neighbouring atoms of two dimers in one row (bare Si and bare Si)", "r²SCAN+rVV10": -0.37, "HSE06-D3(BJ)": -0.56, "rev-vdW-DF2": -0.39, "RPBE": 0.27}, {"member": "at the two atoms of one dimer (bare Si and bare Si)", "r²SCAN+rVV10": -0.37, "HSE06-D3(BJ)": -0.55, "rev-vdW-DF2": -0.39, "RPBE": 0.2, "ωB97M-V on a cluster": -0.51}], "agreement": {"margin": 0.03, "all methods but RPBE and ωB97M-V on a cluster": {"on_each_member's_sign": {"agree": 2, "disagree": 0}, "on_each_pair's_order": {"agree": 0, "disagree": 0, "too_close_to_tell": 1}}, "all methods": {"on_each_member's_sign": {"agree": 0, "disagree": 2}, "on_each_pair's_order": {"agree": 0, "disagree": 0, "too_close_to_tell": 1}}, "HSE06-D3(BJ) against r²SCAN+rVV10": {"on_each_member's_sign": {"agree": 2, "disagree": 0}, "on_each_pair's_order": {"agree": 0, "disagree": 0, "too_close_to_tell": 1}, "mean_difference": -0.185, "mean_absolute_difference_as_percent_of_the_mean_size": 50.0, "mean_absolute_difference_in_changes_between_members_as_percent_of_their_mean_size": null}, "rev-vdW-DF2 against r²SCAN+rVV10": {"on_each_member's_sign": {"agree": 2, "disagree": 0}, "on_each_pair's_order": {"agree": 0, "disagree": 0, "too_close_to_tell": 1}, "mean_difference": -0.02, "mean_absolute_difference_as_percent_of_the_mean_size": 5.4, "mean_absolute_difference_in_changes_between_members_as_percent_of_their_mean_size": null}, "RPBE against r²SCAN+rVV10": {"on_each_member's_sign": {"agree": 0, "disagree": 2}, "on_each_pair's_order": {"agree": 0, "disagree": 0, "too_close_to_tell": 1}, "mean_difference": 0.605, "mean_absolute_difference_as_percent_of_the_mean_size": 163.5, "mean_absolute_difference_in_changes_between_members_as_percent_of_their_mean_size": null}}}, {"quantity": "the reaction energy, in eV", "methods_and_checks": [{"for": ["at neighbouring atoms of two dimers in one row (bare Si and bare Si)"], "about": "Plane-wave PAW DFT on slabs in the DFT code, with no zero-point terms. A learned potential proposed the structures, r²SCAN+rVV10 converged them, and any other method is a single point on those. This sort of step missed our check against measurements. Against 3 measured activation energies of hydrides' and HCl's sticking on Si(001) and Ge(001), with zero-point terms added and the lowest of our mechanisms for each, r²SCAN+rVV10 was off by 0.33 eV on average (98% of their mean size), and too low in each. On the same structures the error was 0.26 eV (77%) in HSE06-D3(BJ), 0.21 eV (62%) in rev-vdW-DF2, 0.19 eV (57%) in RPBE. An apparent activation energy of sticking is only a rough measure of the saddle's energy from the gas. RPBE has no dispersion term, so can put a state that dispersion binds, as it does a large adsorbed molecule, far too high. The methods' agreement is therefore also counted without it."}, {"for": ["at the two atoms of one dimer (bare Si and bare Si)"], "about": "Plane-wave PAW DFT on slabs in the DFT code, with no zero-point terms. A learned potential proposed the structures, r²SCAN+rVV10 converged them, and any other method is a single point on those. This sort of step missed our check against measurements. Against 3 measured activation energies of hydrides' and HCl's sticking on Si(001) and Ge(001), with zero-point terms added and the lowest of our mechanisms for each, r²SCAN+rVV10 was off by 0.33 eV on average (98% of their mean size), and too low in each. On the same structures the error was 0.26 eV (77%) in HSE06-D3(BJ), 0.21 eV (62%) in rev-vdW-DF2, 0.19 eV (57%) in RPBE. An apparent activation energy of sticking is only a rough measure of the saddle's energy from the gas. RPBE has no dispersion term, so can put a state that dispersion binds, as it does a large adsorbed molecule, far too high. The methods' agreement is therefore also counted without it. A value “on a cluster” is a hybrid's on the slab, corrected to the named method on a cluster that is cut from it, and so isn't independent of that hybrid's."}], "members": [{"member": "at neighbouring atoms of two dimers in one row (bare Si and bare Si)", "r²SCAN+rVV10": -2.62, "HSE06-D3(BJ)": -2.91, "rev-vdW-DF2": -2.68, "RPBE": -1.75}, {"member": "at the two atoms of one dimer (bare Si and bare Si)", "r²SCAN+rVV10": -2.6, "HSE06-D3(BJ)": -2.86, "rev-vdW-DF2": -2.47, "RPBE": -1.54, "ωB97M-V on a cluster": -2.76}], "agreement": {"margin": 0.03, "all methods but RPBE and ωB97M-V on a cluster": {"on_each_member's_sign": {"agree": 2, "disagree": 0}, "on_each_pair's_order": {"agree": 0, "disagree": 0, "too_close_to_tell": 1}}, "all methods": {"on_each_member's_sign": {"agree": 2, "disagree": 0}, "on_each_pair's_order": {"agree": 0, "disagree": 0, "too_close_to_tell": 1}}, "HSE06-D3(BJ) against r²SCAN+rVV10": {"on_each_member's_sign": {"agree": 2, "disagree": 0}, "on_each_pair's_order": {"agree": 0, "disagree": 0, "too_close_to_tell": 1}, "mean_difference": -0.275, "mean_absolute_difference_as_percent_of_the_mean_size": 10.5, "mean_absolute_difference_in_changes_between_members_as_percent_of_their_mean_size": null}, "rev-vdW-DF2 against r²SCAN+rVV10": {"on_each_member's_sign": {"agree": 2, "disagree": 0}, "on_each_pair's_order": {"agree": 0, "disagree": 0, "too_close_to_tell": 1}, "mean_difference": 0.035, "mean_absolute_difference_as_percent_of_the_mean_size": 3.6, "mean_absolute_difference_in_changes_between_members_as_percent_of_their_mean_size": null}, "RPBE against r²SCAN+rVV10": {"on_each_member's_sign": {"agree": 2, "disagree": 0}, "on_each_pair's_order": {"agree": 0, "disagree": 0, "too_close_to_tell": 1}, "mean_difference": 0.965, "mean_absolute_difference_as_percent_of_the_mean_size": 37.0, "mean_absolute_difference_in_changes_between_members_as_percent_of_their_mean_size": null}}}]}